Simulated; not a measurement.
{"formula": "LaIrSn", "space_group": "P-62m", "property": "Mössbauer parameters", "of": {"nucleus": "119Sn"}, "method": {"name": "r²SCAN", "program": "dft", "known_error": "In our tests its isomer shifts missed 27 measured ones by 0.12 mm/s on average, and its splittings were typically a quarter off, and too large for tin(II)."}, "notes": ["The parameters are for atoms at rest. Velocities are for the γ ray of 23.87 keV. The splitting has the sign of eQVzz, for the excited level's tabulated quadrupole moment Q of −132 mb (Stone, IAEA, INDC(NDS)-0833, 2021).", "The isomer shift is against CaSnO₃ or SnO₂, from the density at the nucleus by a straight line that is fitted to the measured shifts of 27 sites. How well it ranks similar crystals hasn't been tested.", "Spin–orbit coupling is left out, which can move the gradients at and beside Ir and Sn. In our tests it moved some heavy elements' by next to nothing, and Bi's in Bi₂Se₃ by over half."], "structure": {"cell": {"a": 7.516, "c": 4.242}, "sites": [["La", "3f", 0.4167, 0, 0], ["Ir", "1a", 0, 0, 0], ["Ir", "2d", "1/3", "2/3", 0.5], ["Sn", "3g", 0.7544, 0, 0.5]], "relaxed_in": "r²SCAN", "starting_structure": "a calculated one from the Materials Project"}, "values": {"sites": {"Sn": {"isomer_shift_mm_per_s": 1.76, "quadrupole_splitting_mm_per_s": 0.77, "Vzz_1e21_V_per_m2": -9.21, "asymmetry": 0.16, "Vzz_axis": "along c"}}}, "ground_state": {"method": "r²SCAN", "program": "dft", "energy_above_hull_meV_per_atom": 0, "magnetic_order": "none"}, "notes_on_the_results": {"notes": ["By Löwdin's projections, Sn's valence shell holds 1.35 s and 2.77 p electrons, of which the p orbital along the axis of Vzz holds 1.00 electrons, and the two across it 0.88 each on average. These counts move charge from anions to cations, so they compare only between sites with like neighbours, and to about 0.03 electron. In our tests an imbalance of under 0.2 electron followed the gradient poorly. In a few test crystals an s electron was worth about +3.6 mm/s of shift, and a p electron −0.4."]}, "run_times": {"this_property": ["r²SCAN single point with electric field gradients (9 atoms, 2,299 k-points): 20 s on 16 vCPUs (AMD EPYC).", "r²SCAN single point with electric field gradients (9 atoms, 1,215 k-points): 40 s on 4 vCPUs (AMD EPYC).", "r²SCAN single point (9 atoms, 588 k-points): 40 s on 4 vCPUs (AMD EPYC).", "Together these used 11 vCPU-minutes."]}}